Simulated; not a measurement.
{"formula": "Bi2Te2Se", "space_group": "R-3m", "property": "point defect", "of": {"defect": "Te on Se's site"}, "method": {"name": "r²SCAN+rVV10 supercell at one k-point, searched from several starting structures in PBEsol, corrected for its size, and set against HSE06's band edges", "program": "VASP 6.6.1, with our DFT code for the band edges and the permittivity, and pydefect 0.10.1 for the correction", "known_error": "This sort of defect wasn't checked systematically, but donors' levels deeper than 0.1 eV were 0.4 eV from measured ones on average, and anion vacancies' 0.6 eV; formation energies were 0.5 eV off for Schottky and Frenkel pairs, nearly all in halides, and a like calculation of neutral oxygen vacancies was 0.8 eV off."}, "notes": ["Charges from +2 to −2 were calculated, in a supercell of 50 atoms whose images lie 11.4 Å apart. There, at one mean-value k-point, away from Γ, VASP relaxed 13 defect structures with PBEsol, and then, with r²SCAN+rVV10, the best at each charge that the defect held. A relaxation stops, often at its first step in the second functional, once it is predicted to gain under 4 meV more in the first or 8 meV in the second, and that gain is counted. One that runs out of steps may have up to 50 meV left. The size correction (after Kumagai and Oba) uses a static permittivity of 18 to 83 by axis.", "An electron that might trap itself beside it wasn't sought. Only the nearest neighbours are listed, so longer bonds may be left out.", "The remaining notes are on the crystal's structure and ground state.", "The ground state's two gaps alone don't show whether spin–orbit coupling has inverted the bands.", "Without spin–orbit coupling, the gap in r²SCAN+rVV10 of a compound of Pb, Bi or Po can be far wider than the real one, as it is in PbTe and Bi₂Te₃.", "With spin–orbit coupling a gap in r²SCAN+rVV10 is usually too narrow, unless the bands are inverted, so it needn't be nearer the real one than the gap without."], "values": {"host_band_gap_eV": 0.71, "stable_charges": [0], "transition_levels": [], "formation_energy_with_fermi_level_at_valence_band_top_eV": {"0": 0.15}, "formation_energy_with_fermi_level_in_mid_gap_eV": 0.15, "growth_for_these_energies": {"favours_the_defect": "most", "chemical_potentials_from_elements_at_0_K_eV": {"Te": 0.0, "Se": -0.39}, "in_equilibrium_with": ["solid Bi₂Te₃ from the Materials Project"]}, "opposite_growth": {"chemical_potentials_from_elements_at_0_K_eV": {"Te": 0.0, "Se": -0.23}, "in_equilibrium_with": ["solid Bi₂Se₃ from the Materials Project"], "adds_to_formation_energy_eV": 0.15}}, "structure": {"cell": {"a": 4.303, "c": 30.935}, "sites": [["Bi", "6c", 0, 0, 0.3931], ["Te", "6c", 0, 0, 0.2168], ["Se", "3a", 0, 0, 0]], "relaxed_in": "r²SCAN+rVV10", "starting_structure": "a calculated one from the Materials Project"}, "ground_state": {"method": "r²SCAN+rVV10", "program": "our DFT code", "energy_above_hull_meV_per_atom": 0, "magnetic_order": "none"}, "notes_on_the_results": {"notes": ["Aligned by the mean electrostatic potential, HSE06's valence-band top lies 0.15 eV below r²SCAN+rVV10's, and its conduction-band bottom 0.04 eV above r²SCAN+rVV10's, whose gap is 0.51 eV with the supercell's settings. These values leave out spin–orbit coupling, which narrows the ground state's gap by 0.31 eV. Unless it is said below, a deep level stays put while those edges move, so its depth changes by that edge's shift.", "The defect is neutral at every Fermi level, with no level in the gap.", "At a charge of 0, it has 6 Bi at 3.19 Å, where Se had 6 Bi at 3.10 Å."]}, "run_times": {"this_property": ["Our DFT code, r²SCAN single point, 2 runs (5 atoms): 3 s (64 k-points) and 4 s (338 k-points) on 4 vCPUs (AMD EPYC).", "Our DFT code, r²SCAN single point with band energies, 3 runs (5 atoms): from 6 s (147 k-points, bands at 3 k-points) to 7 s (147 k-points, bands at 88 k-points) on 4 vCPUs (AMD EPYC), summing to 19 s.", "Our DFT code, HSE06 single point with band energies (5 atoms, 100 k-points, bands at 4 k-points): 6.5 min on 16 vCPUs (AMD EPYC).", "Our DFT code, r²SCAN DFPT Γ-point phonons, permittivity and Born charges with their ground state (5 atoms, 338 k-points, further k-points of its own for the field's response): 79 s on 16 vCPUs (AMD EPYC).", "pydefect, finite-size charge corrections, 12 runs: 2 to 4 s each on 4 vCPUs (AMD EPYC), summing to 31 s.", "Its runs, timed or not, include those on the perfect crystal, and any on an element, but not those behind its hull of competing phases."]}}